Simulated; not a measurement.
{"formula": "FrNpF6", "space_group": "R-3", "property": "effective masses", "method": {"name": "r²SCAN without spin–orbit coupling or phonons, as the bare bands' conductivity masses, averaged over each edge's carriers at 300 K", "program": "The DFT code and BoltzTraP2 26.3.1"}, "notes": ["A carrier's mass is the harmonic mean over directions.", "The distance to the next band is the least at one k-point, among the states within 0.1 eV of the edge.", "A density-of-states mass is that of one band with both spins which would hold as many carriers.", "The moments are held in their order, which a real crystal may have lost at 300 K. Another order, even of nearly the same energy, can halve or double a heavy mass.", "Values are capped at 50 mₑ. A heavier mass is only rough, and the interpolation's noise can make it far too light.", "In reality an actinide's 5f bands are much changed by spin–orbit coupling and by correlation, which are left out, so the figures for any edge that is made of them are only a rough guide.", "Coordinates of k are in the reciprocal axes of the conventional cell.", "The remaining notes are on the crystal's structure and ground state.", "Nearly all the compounds of Fr from which the hull is built are copies of like elements' compounds, so a missing competing phase is likelier than usual.", "A partly filled 5f shell has several states in r²SCAN, and a calculation can end in one that is up to 0.1 eV per atom above the lowest, with another gap and another ranking of the magnetic orders.", "The ground state's moments on neptunium are the spins alone, without the orbital moments that spin–orbit coupling brings. The real moments on neptunium, and their order, may be quite different, or they may vanish.", "r²SCAN puts the filled 5f levels of neptunium too high and the empty ones too low, so the real gap may be much wider than r²SCAN's, as it was by 1.5 to 2 eV in our tests of three dioxides.", "r²SCAN can choose the wrong magnetic order, or give one to a crystal that really has none."], "caution": "Some of these results are doubtful; see the notes after them.", "structure": {"cell": {"a": 8.112, "c": 8.452}, "sites": [["Fr", "3a", 0, 0, 0], ["Np", "3b", 0, 0, 0.5], ["F", "18f", 0.045, 0.2205, 0.6498]], "relaxed_in": "r²SCAN", "starting_structure": "a guess, made by putting other elements into another crystal's structure, with its cell estimated from like compounds, by learned potentials and a fit to DFT's volumes"}, "values": {"electron_mass_mₑ": "over 50", "electron_masses_by_direction_mₑ": {"in the ab plane": "over 50", "along c": "over 50"}, "electron_density_of_states_mass_mₑ": 39, "effective_density_of_conduction_states_at_300_K_per_cm3": 6.1e+21, "conduction_bottom_at": "zone-boundary point k = (0.5, 0, 0.5)", "distance_to_the_next_conduction_band_of_its_spin_eV": 0.0, "distance_to_the_conduction_bottom_of_the_other_spin_eV": 0.5, "hole_mass_mₑ": "over 50", "hole_masses_by_direction_mₑ": {"in the ab plane": "over 50", "along c": "over 50"}, "hole_density_of_states_mass_mₑ": 34, "effective_density_of_valence_states_at_300_K_per_cm3": 5.1e+21, "valence_top_at": "zone-boundary point k = (0.5, 0.5, 0)", "distance_to_the_next_valence_band_of_its_spin_eV": 0.45, "distance_to_the_valence_top_of_the_other_spin_eV": 2.57}, "ground_state": {"method": "r²SCAN", "program": "dft", "energy_above_hull_meV_per_atom": 0, "magnetic_order": "ferromagnetic", "kind_of_order_is_decided_in_this_method": false}, "notes_on_the_results": {"notes": ["Electrons, whose edge lies at the zone-boundary point k = (0.5, 0, 0.5): 530 mₑ in the ab plane and 330 along c, with a harmonic mean of 440. Their density-of-states mass, that of one band with both spins which would hold as many carriers as all their valleys do, is 38.8 mₑ. At the edge's own wavevector, the next band of its spin lies 0.03 eV higher. Among the states within 0.1 eV of the edge, that vertical distance falls to zero. The other spin's edge lies about 0.50 eV higher.", "The valence band comes within 0.02 eV of its top at the zone-boundary point k = (0.5, 0, 0.5) too.", "Holes, whose edge lies at the zone-boundary point k = (0.5, 0.5, 0): 1100 mₑ in the ab plane and 2800 along c, with a harmonic mean of 1400. Their band comes within 0.02 eV of that edge at the zone-boundary point k = (0.5, 0, 0.5), where the gap counts as direct. Their density-of-states mass, that of one band with both spins which would hold as many carriers as all their valleys do, is 34.5 mₑ. At the edge's own wavevector, the next band of its spin lies 0.50 eV lower. Among the states within 0.1 eV of the edge, that vertical distance falls to about 0.45 eV. The other spin's edge lies about 2.57 eV lower.", "HSE06 puts the valence top in the other spin, so the holes' masses may differ from these.", "HSE06 puts the conduction bottom in the other spin, so the electrons' masses may differ from these.", "The gap of these bands, 1.35 eV, is well under HSE06's, 3.81, so their edges may be other states than the real ones, or have other shapes.", "The remaining notes are on the crystal's structure and ground state.", "The magnetic order is undecided, since the states that were compared may fill their orbitals differently."], "on_the_method": {"known_error": "We have no test on magnets or on bands as narrow as its electrons' and holes', whose masses depend strongly on the functional, and whose real carriers often hop as small polarons."}}, "run_times": {"this_property": ["r²SCAN single point with band energies, 6 runs (8 atoms, 250 k-points, spin-polarised): from 10 s (bands at 56 k-points) to 43 s (bands at 320 k-points) on 16 vCPUs, summing to 2.1 min.", "BoltzTraP2, band interpolation and Boltzmann transport (8 atoms, 7 bands, 56 irreducible k-points): 5 s on 4 vCPUs (Intel Xeon).", "Together these used 34 vCPU-minutes."]}}